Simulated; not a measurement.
{"property": "core-level binding energies and their shifts (XPS)", "surface": "hydroxylated monoclinic HfO₂(-111), with 2.3 terminal OH and 2.3 bridging OH per nm²", "species": "What this step leaves on the surface.", "step": "First ligand exchange, on hydroxylated monoclinic HfO₂(-111), with 2.3 terminal OH and 2.3 bridging OH per nm²: Hf(OtBu)₄ binds at O–H and loses OtBu as tBuOH", "equation": "O–H* + Hf(OtBu)₄ → O–Hf(OtBu)₃* + tBuOH", "notation": "A star marks what is bound to the surface. OtBu is tert-butoxo.", "molecules": ["Hf(OtBu)₄, tetrakis(tert-butoxo)hafnium", "tBuOH, tert-butanol"], "structure_from": "r²SCAN+rVV10 in our DFT code relaxed it, after a search with a learned potential. In that functional the step's energy is -2.49 eV, where a negative one is downhill. That doesn't show that the step occurs, and the product may have lower forms.", "series": ["Core levels after a step on several surfaces: Hf(OtBu)₄ binds at X–H and loses OtBu as tBuOH, changing the surface", "Core levels after a step on hydroxylated monoclinic HfO₂(-111), with 2.3 terminal OH and 2.3 bridging OH per nm²: M(OtBu)₄ binds at O–H and loses OtBu as tBuOH, changing the central atom M", "Core levels after a step on hydroxylated monoclinic HfO₂(-111), with 2.3 terminal OH and 2.3 bridging OH per nm²: HfL₄ binds at O–H and loses L as HL, changing the ligand L", "Core levels after a step on hydroxylated monoclinic HfO₂(-111), with 2.3 terminal OH and 2.3 bridging OH per nm²: Hf(OtBu)₄ loses one OtBu after another, the first as it arrives from the gas, changing the number of ligands already lost"], "slab": "The slab was cut from the bulk crystal, with 3 trilayers, of which the lowest is held. Water was split on it, at places that were sought with the learned potential PET-MAD and ranked in r²SCAN+rVV10. Its back has the same ending, which is held too. Here its cell has 81 O, 37 Hf, 38 H and 12 C in all, on 1.31 nm², which makes 0.76 of the added species per nm². A terminal OH can lean over to bridge two Hf at almost no change of energy, so an adsorbate can move it. On the like face of ZrO₂ every OH is bridging.", "definition": "A binding energy is the energy that takes one electron out of that atom's core shell, with the other electrons relaxed and the nuclei held, as in the main line of an X-ray photoelectron spectrum (XPS). It counts from the clean face's vacuum level, with the substrate's own lines held where they are on the clean face, as spectra are aligned in practice. A measured spectrum counts from the sample's Fermi level, and so lies several eV lower, so it's the distances between the lines here, the substrate's included, that compare with one. A shift is this line less the other, so that a positive one is a higher binding energy. Its initial-state part is the change in the depth of the shell's Kohn–Sham level without a hole, and its final-state part is the rest, which is negative where the hole is better screened. Satellites, multiplets and vibrations are left out.", "method": "Plane-wave PAW DFT in VASP 6.6.1, in r²SCAN, HSE06 and PBEsol, all on that one structure, with a cutoff of 450 eV, real-space projectors, Gaussian smearing of 0.05 eV, the Γ point, and the Coulomb kernel cut off across the vacuum. The PAW files are O, Hf_sv_GW, H and C. Each energy is the difference of two self-consistent total energies, with and without the hole (ΔSCF). The hole is spherical and has no spin, and the rest of the core is frozen. The runs have no spin. The electron leaves the slab. Our own classical correction turns the thin slab, with a hole in every cell, into a thick solid with one hole. It treats the hole as a charge in a layered dielectric (after Komsa and Pasquarello, Phys. Rev. Lett. 110, 095505, 2013), whose permittivity is the slab's own answer to a field in r²SCAN. With a hole the bands' fillings are held, with few or no empty bands, so VASP's warnings of too few bands and of their order are expected. The energy is minimised until a step gains under 3 meV, or for at most 16 steps (twice, if those still gain over 30), in PBEsol from the ground state's orbitals, and then in each other functional from the last one's. That aims at the state which grows out of the ground state, though where the hole pulls an empty level down, electrons can drift into it. Charges are Bader's, from critic2, and count the hole's own. They're only a rough guide to a shift, since a hole makes its atom's basin swell, and the border between two atoms of one element moves easily. So a species' gain of Bader electrons overstates what the hole draws from the slab, most of all where its atom is bonded to the surface. A bond here is a distance within about 0.4 Å of the sum of two covalent radii.", "scale": "The calculation gives only differences, so each functional is made to match one measured line of each element, which no shift depends on: Hf 4f7/2 at 14.2 eV from the Fermi level in hafnium (as given by the X-Ray Data Booklet), with HSE06 made to match r²SCAN on HfCl4 gas instead; O 1s at 539.9 eV in H2O gas (as given by Ozaki et al., 2016); C 1s at 290.84 eV in CH4 gas (as given by Wang and Chong, 2025). ", "known_errors": "Our lab check was on OH, water and small molecules on oxides, half of them on TiO₂. r²SCAN missed 14 measured shifts between two lines of one element in one sample by 0.30 eV on average, or 11% of their mean size (HSE06 by 0.31 eV and PBEsol by 0.29 eV), and by 1.1 at most, and had the right sign in 14 of the 14 of 0.2 eV or more. It missed 4 distances between lines of unlike elements by 0.34 eV on average, or 0.16% (HSE06 by 0.26 eV and PBEsol by 0.53 eV), and by 0.5 at most. That met our own marks. It had no case like this one, with such a species on this sort of substrate, so these values' errors may be larger. A transition metal's own line in a compound is less sure: r²SCAN missed 6 measured shifts of Ti, Cr, Fe and Co between gases by 0.45 eV on average, or 18% (HSE06 by 0.30 eV). The scale of Hf is set in a metallic crystal, and carries over to other materials less well. On such scales r²SCAN's binding energies of gases were off from measurements by -0.1 to +0.1 eV for Sn, -1.2 to -0.3 eV for Ti, -1.1 to -0.3 eV for Cr, +0.3 to +0.4 eV for Fe and +0.2 to +0.9 eV for Co (at most 0.3%), and no other element was tested. A distance between such a line and another element's has that error too, and shifts between like compounds should be surer. On the molecules by which we chose the PAW files, r²SCAN's shifts differed on average from those of all-electron PySCF, whose whole core relaxes, by 0.04 eV for Hf (2%; 3 molecules; 0.25 eV in the final-state part alone), 0.03 eV for O (2%; 8 molecules; 0.05 eV in the final-state part alone) and 0.05 eV for C (1%; 10 molecules; 0.03 eV in the final-state part alone). In tests on a few insulators and semiconductors, a line moved by 0.03 eV on average and 0.16 at most with the holes twice as far apart, at the same coverage (21 holes, in PBEsol); by 0.03 eV on average and 0.10 at most with a thicker slab (9 holes, in PBEsol); by 0.01 eV on average and 0.08 at most with a finer k-mesh (15 holes, in PBEsol); by 0.03 eV on average and 0.13 at most with a cutoff of 600 eV and exact projectors (9 holes, in r²SCAN). Between our thin slabs of one compound, the distance of the substrate's own lines from each other varies by up to about 0.4 eV (0.7 in SrTiO₃). No shift of a surface species from a free molecule was checked against measurements, and such a one also has the error of the face's vacuum level. The lines are for this coverage, and include the field of the species in the other cells. In three PBEsol tests outside metals, a quarter of the coverage moved a line by 0.14 to 0.37 eV, or 14 to 27% of the species' change to the vacuum level. A line also depends on its structure: bonds 0.02 Å shorter moved one molecule's Hf 4f by 0.22 eV.", "not_calculated": "The lines of 1 further sort of atom in or beside the species.", "substrate": {"about": "Its own lines are of a hole on one atom near the clean slab's middle, which is only 5 Å under its outermost atoms, moved by their initial-state shifts to the mean of that element's atoms there.", "binding_energy_eV": {"Hf 4f7/2": {"r²SCAN": 21.33, "HSE06": 21.31, "PBEsol": 20.97}, "O 1s": {"r²SCAN": 535.2, "HSE06": 535.2, "PBEsol": 535.35}}, "standard_deviation_of_those_atoms'_levels_in_r²SCAN_eV": {"Hf": 0.05, "O": 0.21}, "electronic_permittivity_in_the_slab's_middle_in_r²SCAN": 4.5, "change_of_the_vacuum_level_from_the_clean_face's_in_r²SCAN_eV": -0.96}, "lines": [{"line": "Hf 4f7/2", "atom": "Hf1", "which_is": "Hf in C12H27HfO3, bonded to 3 O, and to 2 O of the surface", "atoms_like_it_with_itself": 1, "bond_lengths_ang": {"O": [1.96, 2.08, 2.08], "surface O": [1.92, 2.16]}, "height_over_the_clean_face's_outermost_heavy_atom_ang": 0.9, "binding_energy_eV": {"r²SCAN": 21.36, "HSE06": 21.38, "PBEsol": 21.02}, "shifts": [{"from": "the substrate's own line", "eV": {"r²SCAN": 0.04, "HSE06": 0.08, "PBEsol": 0.05}, "initial-state_part_in_r²SCAN_eV": -0.18, "final-state_part_in_r²SCAN_eV": 0.22}, {"from": "free Hf(OtBu)4's Hf bonded to 4 O", "eV": {"r²SCAN": 0.29, "HSE06": 0.29, "PBEsol": 0.25}, "initial-state_part_in_r²SCAN_eV": 1.32, "final-state_part_in_r²SCAN_eV": -1.03}], "in_r²SCAN": {"bader_charge_without_and_with_the_hole_e": [2.54, 2.67], "species'_gain_of_bader_electrons_with_the_hole": 0.39, "correction_for_the_hole's_images_already_included_eV": 2.79}}, {"line": "O 1s", "atom": "O2", "which_is": "O in C12H27HfO3, bonded to C and Hf, and to Hf of the surface", "atoms_like_it_with_itself": 2, "bond_lengths_ang": {"C": [1.46], "Hf": [2.08], "surface Hf": [2.38]}, "height_over_the_clean_face's_outermost_heavy_atom_ang": 0.6, "binding_energy_eV": {"r²SCAN": 536.52, "HSE06": 536.54, "PBEsol": 536.59}, "shifts": [{"from": "the substrate's own line", "eV": {"r²SCAN": 1.32, "HSE06": 1.34, "PBEsol": 1.25}, "initial-state_part_in_r²SCAN_eV": 0.82, "final-state_part_in_r²SCAN_eV": 0.5}, {"from": "free Hf(OtBu)4's O bonded to C and Hf", "eV": {"r²SCAN": 0.3, "HSE06": 0.34, "PBEsol": 0.25}, "initial-state_part_in_r²SCAN_eV": 1.41, "final-state_part_in_r²SCAN_eV": -1.11}], "in_r²SCAN": {"bader_charge_without_and_with_the_hole_e": [-1.23, -0.73], "species'_gain_of_bader_electrons_with_the_hole": 0.19, "range_of_the_like_atoms'_initial-state_shifts_from_this_one_eV": [0.0, 0.16], "correction_for_the_hole's_images_already_included_eV": 2.77}}, {"line": "C 1s", "atom": "C3", "which_is": "C in C12H27HfO3, bonded to O and 3 C", "atoms_like_it_with_itself": 3, "bond_lengths_ang": {"O": [1.46], "C": [1.52, 1.52, 1.53]}, "height_over_the_clean_face's_outermost_heavy_atom_ang": 1.8, "binding_energy_eV": {"r²SCAN": 291.84, "HSE06": 291.94, "PBEsol": 291.85}, "shifts": [{"from": "free Hf(OtBu)4's C bonded to O and 3 C", "eV": {"r²SCAN": 0.08, "HSE06": 0.09, "PBEsol": 0.0}, "initial-state_part_in_r²SCAN_eV": 1.09, "final-state_part_in_r²SCAN_eV": -1.01}], "in_r²SCAN": {"bader_charge_without_and_with_the_hole_e": [0.52, -0.57], "species'_gain_of_bader_electrons_with_the_hole": 0.15, "range_of_the_like_atoms'_initial-state_shifts_from_this_one_eV": [-0.18, 0.01], "correction_for_the_hole's_images_already_included_eV": 2.87}}, {"line": "O 1s", "atom": "O4", "which_is": "O in C12H27HfO3, bonded to C and Hf", "atoms_like_it_with_itself": 1, "bond_lengths_ang": {"C": [1.42], "Hf": [1.96]}, "height_over_the_clean_face's_outermost_heavy_atom_ang": 2.6, "binding_energy_eV": {"r²SCAN": 536.17, "HSE06": 536.14, "PBEsol": 536.31}, "shifts": [{"from": "the substrate's own line", "eV": {"r²SCAN": 0.97, "HSE06": 0.94, "PBEsol": 0.96}, "initial-state_part_in_r²SCAN_eV": 0.32, "final-state_part_in_r²SCAN_eV": 0.65}, {"from": "free Hf(OtBu)4's O bonded to C and Hf", "eV": {"r²SCAN": -0.05, "HSE06": -0.06, "PBEsol": -0.04}, "initial-state_part_in_r²SCAN_eV": 0.91, "final-state_part_in_r²SCAN_eV": -0.96}], "in_r²SCAN": {"bader_charge_without_and_with_the_hole_e": [-1.23, -0.72], "species'_gain_of_bader_electrons_with_the_hole": 0.19, "correction_for_the_hole's_images_already_included_eV": 2.97}}, {"line": "C 1s", "atom": "C5", "which_is": "C in C12H27HfO3, bonded to 3 H and C", "atoms_like_it_with_itself": 9, "bond_lengths_ang": {"H": [1.09, 1.09, 1.09], "C": [1.53]}, "height_over_the_clean_face's_outermost_heavy_atom_ang": 4.0, "binding_energy_eV": {"r²SCAN": 290.21, "HSE06": 290.24, "PBEsol": 290.2}, "shifts": [{"from": "free Hf(OtBu)4's C bonded to 3 H and C", "eV": {"r²SCAN": 0.18, "HSE06": 0.18, "PBEsol": 0.14}, "initial-state_part_in_r²SCAN_eV": 0.93, "final-state_part_in_r²SCAN_eV": -0.75}], "in_r²SCAN": {"bader_charge_without_and_with_the_hole_e": [0.04, -1.08], "species'_gain_of_bader_electrons_with_the_hole": 0.12, "range_of_the_like_atoms'_initial-state_shifts_from_this_one_eV": [-0.22, 0.12], "correction_for_the_hole's_images_already_included_eV": 3.16}}, {"line": "Hf 4f7/2", "atom": "Hf6", "which_is": "surface Hf bonded to 6 O, and to O of the species", "atoms_like_it_with_itself": 2, "bond_lengths_ang": {"O": [2.03, 2.08, 2.17, 2.18, 2.18, 2.21], "species O": [2.26]}, "height_over_the_clean_face's_outermost_heavy_atom_ang": -1.5, "binding_energy_eV": {"r²SCAN": 21.54, "HSE06": 21.55, "PBEsol": 21.16}, "shifts": [{"from": "the substrate's own line", "eV": {"r²SCAN": 0.21, "HSE06": 0.24, "PBEsol": 0.19}, "initial-state_part_in_r²SCAN_eV": 0.14, "final-state_part_in_r²SCAN_eV": 0.07}], "in_r²SCAN": {"bader_charge_without_and_with_the_hole_e": [2.67, 2.82], "range_of_the_like_atoms'_initial-state_shifts_from_this_one_eV": [0.0, 0.12], "correction_for_the_hole's_images_already_included_eV": 2.54}}, {"line": "O 1s", "atom": "O7", "which_is": "surface O bonded to 3 Hf, and to Hf of the species", "atoms_like_it_with_itself": 1, "bond_lengths_ang": {"Hf": [2.19, 2.21, 2.32], "species Hf": [2.16]}, "height_over_the_clean_face's_outermost_heavy_atom_ang": -1.2, "binding_energy_eV": {"r²SCAN": 535.26, "HSE06": 535.29, "PBEsol": 535.39}, "shifts": [{"from": "the substrate's own line", "eV": {"r²SCAN": 0.05, "HSE06": 0.1, "PBEsol": 0.04}, "initial-state_part_in_r²SCAN_eV": -0.01, "final-state_part_in_r²SCAN_eV": 0.06}], "in_r²SCAN": {"bader_charge_without_and_with_the_hole_e": [-1.36, -0.83], "correction_for_the_hole's_images_already_included_eV": 2.6}}, {"line": "O 1s", "atom": "O8", "which_is": "surface O bonded to Hf, and to Hf of the species", "atoms_like_it_with_itself": 1, "bond_lengths_ang": {"Hf": [2.02], "species Hf": [1.92]}, "hydrogen_bonds": ["accepted from O, 1.98 Å from the H"], "height_over_the_clean_face's_outermost_heavy_atom_ang": 0.0, "binding_energy_eV": {"r²SCAN": 534.9, "HSE06": 534.89, "PBEsol": 535.03}, "shifts": [{"from": "the substrate's own line", "eV": {"r²SCAN": -0.3, "HSE06": -0.31, "PBEsol": -0.32}, "initial-state_part_in_r²SCAN_eV": -0.35, "final-state_part_in_r²SCAN_eV": 0.05}], "in_r²SCAN": {"bader_charge_without_and_with_the_hole_e": [-1.24, -0.74], "correction_for_the_hole's_images_already_included_eV": 2.69}}, {"line": "O 1s", "atom": "O9", "which_is": "surface O bonded to H and 2 Hf", "atoms_like_it_with_itself": 1, "bond_lengths_ang": {"H": [0.96], "Hf": [2.23, 2.28]}, "height_over_the_clean_face's_outermost_heavy_atom_ang": -0.3, "binding_energy_eV": {"r²SCAN": 536.25, "HSE06": 536.24, "PBEsol": 536.28}, "shifts": [{"from": "the substrate's own line", "eV": {"r²SCAN": 1.04, "HSE06": 1.05, "PBEsol": 0.93}, "initial-state_part_in_r²SCAN_eV": 0.2, "final-state_part_in_r²SCAN_eV": 0.84}], "in_r²SCAN": {"bader_charge_without_and_with_the_hole_e": [-1.29, -0.86], "correction_for_the_hole's_images_already_included_eV": 2.58}}], "agreement_of_the_functionals": {"shifts_whose_sign_they_agree_on": 8, "shifts_whose_sign_they_disagree_on": 0, "other_shifts_within_0.1_eV_of_zero_in_one_or_more": 4, "their_mean_span": "0.06 eV, or 14% of the shifts' mean size"}, "clean_face's_top_atoms'_binding_energies_in_r²SCAN_eV": ["O bonded to H and Hf, 0.0 Å deep: 535.96", "Hf bonded to 7 O, 1.9 Å deep: 21.28", "Hf bonded to 7 O, 2.2 Å deep: 21.59", "O bonded to H and 2 Hf, 0.6 Å deep: 536.22", "O bonded to 3 Hf, 1.3 Å deep: 534.75", "O bonded to 3 Hf, 1.2 Å deep: 535.15", "Hf bonded to 6 O, 1.9 Å deep: 21.52", "O bonded to 4 Hf, 2.8 Å deep: 535.51", "O bonded to 3 Hf, 2.0 Å deep: 534.75", "O bonded to 3 Hf, 1.7 Å deep: 535.11", "O bonded to 3 Hf, 3.2 Å deep: 535.19"], "structure": {"about": "In Å, with z along the outward normal. The atoms with lines are numbered, and the rest of the species and the slab's nearest atoms follow.", "cell_ang": [[11.87, 0.0, 0.0], [-4.945, 11.033, 0.0], [0.0, 0.0, 27.0]], "atoms": ["Hf1 0.00 0.00 0.00", "O2 1.07 -1.76 -0.24", "C3 1.40 -2.60 0.91", "O4 -0.78 -0.09 1.79", "C5 -2.37 1.07 3.18", "Hf6 1.48 1.99 -2.39", "O7 0.56 0.01 -2.09", "O8 -1.71 -0.04 -0.86", "O9 -6.77 -2.14 -1.16", "C 1.98 -1.70 2.01", "C 0.14 -3.33 1.35", "C 2.46 -3.63 0.55", "H 1.24 -0.99 2.37", "H 2.29 -2.30 2.86", "H 2.85 -1.17 1.62", "H 0.34 -3.97 2.22", "H -0.63 -2.61 1.63", "H -0.24 -3.94 0.53", "H 2.06 -4.33 -0.17", "H 3.36 -3.16 0.14", "H 2.75 -4.18 1.45", "C 1.64 2.17 2.04", "C 0.97 2.87 0.87", "C -0.45 3.31 1.19", "C 1.81 4.08 0.48", "O 0.87 1.88 -0.22", "H 1.75 2.86 2.88", "H 1.06 1.32 2.39", "H 2.64 1.84 1.75", "H -1.06 2.46 1.50", "H -0.91 3.76 0.31", "H -0.44 4.04 2.01", "H 2.06 4.63 1.39", "H 2.75 3.80 0.00", "H 1.24 4.77 -0.15", "C -1.26 -1.02 3.94", "C -1.83 -0.28 2.73", "C -2.96 -1.08 2.07", "H -2.04 -1.17 4.70", "H -0.87 -2.00 3.66", "H -0.45 -0.44 4.39", "H -3.14 0.94 3.95", "H -2.82 1.61 2.34", "H -1.57 1.69 3.60", "H -3.79 -1.20 2.77", "H -2.62 -2.07 1.76", "H -3.31 -0.55 1.19", "H -7.20 -1.36 -0.78", "H 3.03 -5.71 -1.00", "H -2.63 -1.79 -1.04", "Hf -1.61 0.38 -2.83", "O 2.77 3.51 -2.74", "O 2.46 1.05 -3.97", "O 4.61 3.42 -0.86", "O -0.30 1.95 -3.64", "O 0.37 3.84 -2.10", "O 3.26 1.11 -1.49", "Hf 1.02 -2.07 -2.60", "Hf -7.70 -3.19 -2.89", "Hf -4.91 -1.74 -2.41", "O 1.23 7.26 -2.42", "O -9.63 -3.82 -2.47", "O 2.49 -6.35 -1.48", "H 3.80 1.82 -1.07", "O -0.26 -3.67 -2.05", "O -1.07 -1.57 -3.42", "O -6.51 -1.62 -3.77", "O -5.88 0.22 -2.03", "O -3.58 -0.16 -2.80", "O 2.99 -1.42 -2.77", "Hf 1.65 5.32 -2.83"]}, "run_times": ["the ground state of a slab in VASP, in PBEsol and then r²SCAN and then HSE06, with its answer to a field (168 atoms): 5,003 s on 16 vCPUs (Intel Xeon).", "a core hole of a slab in VASP, in PBEsol and then r²SCAN and then HSE06, 9 runs (168 atoms): 2,211 to 3,526 s each on 16 vCPUs (AMD EPYC, Intel Xeon)."]}